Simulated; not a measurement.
{"formula": "GdPd2In", "space_group": "Fm-3m", "property": "relaxed structure and formation energy", "method": {"name": "r²SCAN", "program": "dft", "known_error": "On alloys and other crystals with few anions or none in our tests, it missed measured formation enthalpies by 0.05 eV per atom and volumes by 1.5% on average. Its competing phases and elements may have used one too. Put on one zero, their energies agreed within 0.13 meV per atom in nine of ten, but about one magnetic run in fifty ended in another state."}, "notes": ["A learned potential took the relaxation's first steps, and DFT finished it. No distortion of lower symmetry was looked for, except any that an order of spins or orbitals brings, so the crystal may be unstable against one.", "The hull is built from a list of measured and predicted phases of these elements, in the same method. Most of those were relaxed by a learned potential and then loosely by DFT, which in a few left the potential's cell as it was.", "In our tests the cohesive energies of 22 transition metals missed by 0.4 eV per atom on average, and a compound carries its elements' errors in proportion.", "The states at the Fermi level are averaged over about 0.1 eV.", "A real form can lie above another if it is made at high pressure or temperature. DFT can also misrank two forms, as r²SCAN puts rutile above anatase, and hcp Co above bcc.", "r²SCAN can choose the wrong magnetic order in a metal."], "structure": {"cell": {"a": 6.794}, "sites": [["Gd", "4a", 0, 0, 0], ["Pd", "8c", 0.25, 0.25, 0.25], ["In", "4b", 0.5, 0.5, 0.5]], "relaxed_in": "r²SCAN", "before_relaxation": {"source": "a measured one from the Crystallography Open Database", "space_group": "Fm-3m", "cell": {"a": 6.756}, "sites": [["Gd", "4a", 0, 0, 0], ["Pd", "8c", 0.25, 0.25, 0.25], ["In", "4b", 0.5, 0.5, 0.5]]}}, "values": {"formation_energy_eV_per_atom": -0.807, "energy_above_hull_meV_per_atom": 30, "cohesive_energy_eV_per_atom": 4.46, "band_gap_eV": 0.0, "states_at_fermi_level_per_eV_per_atom": 0.52, "unenhanced_sommerfeld_coefficient_mJ_per_K2_per_mol_of_atoms": 1.23, "density_g_per_cm3": 10.27, "volume_Å3_per_atom": 19.6, "magnetic_order": "antiferromagnetic", "kind_of_order_is_decided_in_this_method": true, "net_moment_μB_per_formula_unit": 0.0, "dimensions_of_bonding": 3, "is_polar": false, "nearest_neighbours_Å": {"Gd–Pd": 2.94, "Pd–In": 2.94}, "neighbours": {"Gd": "8 Pd at 2.94 Å and 6 In at 3.40 Å", "Pd": "4 In at 2.94 Å, 4 Gd at 2.94 Å and 6 Pd at 3.40 Å", "In": "8 Pd at 2.94 Å and 6 Gd at 3.40 Å"}, "lowest_mixture_of_other_formulas": [{"formula": "GdPd3In2", "space_group": "Pnma", "share_of_atoms": 0.375, "formation_energy_eV_per_atom": -0.771, "structure_is_by_analogy": true}, {"formula": "GdPdIn", "space_group": "P-62m", "share_of_atoms": 0.375, "formation_energy_eV_per_atom": -0.86, "structure_is_from": "the Materials Project"}, {"formula": "GdPd3", "space_group": "Pm-3m", "share_of_atoms": 0.25, "formation_energy_eV_per_atom": -0.851, "structure_is_from": "the Materials Project"}], "energy_above_that_mixture_meV_per_atom": 17}, "measured": ["Measured at an unlisted temperature: a = 6.756 Å (Dwight and Kimball, Journal of the Less-Common Metals 127, 179, 1987; COD 1523492). The relaxed volume is 1.7% larger.", "Measured: volume 19.27 Å³/atom (diffraction)."], "notes_on_the_results": {"notes": ["The formation energy is relative to ferromagnetic hcp Gd, fcc Pd (ferromagnetic in r²SCAN, unlike the real metal; the moments lower it by about 10 meV per atom) and tetragonal In.", "The crystal lies 30 meV per atom above another structure of this formula, one built by analogy in space group P6_3/mmc. That structure has a formation energy of −0.837 eV per atom and 20.5 Å³ per atom, and is listed with 8 atoms in its primitive cell. On its own mesh of k-points, that structure's gap is zero in r²SCAN.", "The relaxed crystal is itself among the listed phases, one from the Materials Project, and the Materials Project or the COD lists a sample in its space group."]}, "run_times": {"relaxation_and_ground_state": ["r²SCAN single point, 5 runs (spin-polarised): from 8 s (4 atoms, 5×5×5 k-mesh) to 30 s (16 atoms, 128 k-points, light settings) on 4 vCPUs (AMD EPYC), summing to 80 s.", "r²SCAN single point (8 atoms, 1,372 k-points, spin-polarised): 16 s on 16 vCPUs (AMD EPYC).", "r²SCAN relaxation (4 atoms, 8×8×8 k-mesh, spin-polarised, 4 steps): 12 s on 4 vCPUs (AMD EPYC).", "r²SCAN relaxation (4 atoms, 14×14×14 k-mesh, spin-polarised, 4 steps): 14 s on 16 vCPUs (AMD EPYC).", "r²SCAN single point with band energies (8 atoms, 1,372 k-points, bands at 149 k-points, spin-polarised): 25 s on 16 vCPUs (AMD EPYC).", "Together these used 21 vCPU-minutes."]}}